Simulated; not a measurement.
{"formula": "Ag4CdSi2S7", "space_group": "Cc", "property": "point defect", "of": {"defect": "Ag on Cd's site"}, "method": {"name": "r²SCAN supercell at one k-point, searched from several starting structures in PBEsol, corrected for its size, and set against HSE06's band edges", "program": "VASP 6.6.1, with our DFT code for the band edges and the permittivity, and pydefect 0.10.1 for the correction"}, "notes": ["Charges from +1 to −3 were calculated, in a supercell of 84 atoms whose images lie 10.6 Å apart. There, at one mean-value k-point, away from Γ, VASP relaxed 17 defect structures with PBEsol, and then, with r²SCAN, the best at each charge that the defect held. A relaxation stops, often at its first step in the second functional, once it is predicted to gain under 4 meV more in the first or 8 meV in the second, and that gain is counted. One that runs out of steps may have up to 50 meV left. The size correction (after Kumagai and Oba) uses a static permittivity of 9.4 to 9.5 by axis.", "Where Ag has a partly filled d or f shell, its levels are less sure, since r²SCAN misplaces such a shell.", "Only the nearest neighbours are listed, so longer bonds may be left out.", "The remaining notes are on the crystal's structure and ground state.", "r²SCAN puts Cu's and Ag's filled d levels too high, so such a compound's gap is typically 0.6 to 1.1 eV too narrow, and can close."], "caution": "Some of these results are doubtful; see the notes after them.", "structure": {"cell": {"a": 17.219, "b": 6.712, "c": 10.566, "beta": 93.35}, "sites": [["Ag", "4a", 0, 0.1034, 0], ["Ag", "4a", 0.0675, 0.2875, 0.3618], ["Ag", "4a", 0.219, 0.3033, 0.077], ["Ag", "4a", 0.2705, 0.1688, 0.46], ["Cd", "4a", 0.426, 0.1659, 0.1719], ["Si", "4a", 0.1362, 0.1856, 0.7157], ["Si", "4a", 0.3457, 0.3276, 0.7883], ["S", "4a", 0.0475, 0.3237, 0.8185], ["S", "4a", 0.1088, 0.1121, 0.1717], ["S", "4a", 0.1591, 0.3472, 0.5535], ["S", "4a", 0.2416, 0.1769, 0.8528], ["S", "4a", 0.3173, 0.3661, 0.2633], ["S", "4a", 0.3861, 0.1952, 0.6218], ["S", "4a", 0.4312, 0.2795, 0.9381]], "relaxed_in": "r²SCAN", "starting_structure": "a guess, made by putting other elements into another crystal's structure, and relaxing or resizing it with learned potentials"}, "values": {"host_band_gap_eV": 2.38, "stable_charges": [0, -1], "further_charges_may_be_stable": true, "transition_levels": [{"charges": "0/-1", "above_valence_band_eV": null, "below_conduction_band_eV": null}], "formation_energy_with_fermi_level_at_valence_band_top_eV": {"+1": 0.93, "0": null, "-1": 0.76}, "formation_energy_with_fermi_level_in_mid_gap_eV": -0.43, "growth_for_these_energies": {"favours_the_defect": "most", "chemical_potentials_from_elements_at_0_K_eV": {"Ag": -0.28, "Cd": -1.78}, "in_equilibrium_with": ["elemental S", "solid SiS₂ from the Materials Project", "solid Ag₁₀Si₃S₁₁ from the Materials Project", "solid Ag₂CdSiS₄ (structure by analogy)"]}, "opposite_growth": {"chemical_potentials_from_elements_at_0_K_eV": {"Ag": 0.0, "Cd": -1.22}, "in_equilibrium_with": ["elemental Ag", "solid SiS₂ from the Materials Project", "solid Ag₁₀Si₃S₁₁ from the Materials Project", "solid Ag₂CdSiS₄ (structure by analogy)"], "adds_to_formation_energy_eV": 0.28}}, "ground_state": {"method": "r²SCAN", "program": "our DFT code", "energy_above_hull_meV_per_atom": 5, "magnetic_order": "none"}, "notes_on_the_results": {"notes": ["Aligned by the mean electrostatic potential, HSE06's valence-band top lies 0.50 eV below r²SCAN's, and its conduction-band bottom 0.19 eV above r²SCAN's, whose gap is 1.69 eV with the supercell's settings. Unless it is said below, a deep level stays put while those edges move, so its depth changes by that edge's shift.", "The level (0/−1) isn't settled: at a charge of 0, the search for a trapped hole found only one that has at most a quarter of its orbital on any one atom, and whose depth this method can't give. It isn't known whether the defect can turn positive.", "At a charge of −1, it has 4 S at 2.51 to 2.63 Å, where Cd had 4 S at 2.53 to 2.59 Å.", "At a charge of +1 it or the atoms near it can rearrange, but the best such structure that was found misses being stable by 0.35 eV where it comes nearest: it has 4 S at 2.45 to 2.63 Å, where Cd had 4 S at 2.53 to 2.59 Å, and one S atom has moved 1.0 Å off its site, and two S have formed a bond of 2.24 Å.", "These energies put the crystal 5 meV per atom above its competing phases of other formulas, which is within the functional's error, so it is taken as level with them, which narrows the chemical potentials' range or fixes them.", "These further numbers aren't settled. A state at a charge of 0 isn't counted, since a carrier might trap itself more deeply. If it is counted, then by r²SCAN's own states, at +1, 0 and −1, (0/−1) lies 0.01 eV above the valence-band top. A carrier in a wide orbital is counted from its band edge there, and moves with it from r²SCAN to HSE06. The energy of a hole in a wide orbital depends on the cell. At its one k-point, the perfect crystal's highest filled level lies 0.18 eV below the valence-band top. At a charge of 0 the search for a trapped hole found one that is bound by 0.30 eV, but only 13% of it lies on its leading atom. The distortion that traps the hole costs 0.16 eV, so that its light would peak at 1.92 eV.", "These numbers aren't settled, and are only for information. With the Fermi level at the valence-band top, the formation energy came out at 0.58 eV or less at a charge of 0. A bound isn't a run's energy, but that of the next charge with a weakly bound carrier added.", "With the Fermi level less than 1.62 eV below the conduction-band bottom its energy is below zero, so it would form until it had pushed the Fermi level back."], "on_the_method": {"known_error": "This sort of defect wasn't checked systematically, but donors' levels deeper than 0.1 eV were 0.4 eV from measured ones on average, and anion vacancies' 0.6 eV; formation energies were 0.5 eV off for Schottky and Frenkel pairs, nearly all in halides, and a like calculation of neutral oxygen vacancies was 0.8 eV off."}}, "run_times": {"this_property": ["Our DFT code, r²SCAN single point (28 atoms, 24 k-points): 44 s on 4 vCPUs (AMD EPYC).", "Our DFT code, HSE06 single point with band energies (28 atoms, 30 k-points, bands at 2 k-points): 7.4 min on 32 vCPUs (AMD EPYC).", "Our DFT code, r²SCAN single point with band energies (28 atoms, 36 k-points, bands at 4 k-points): 16 s on 16 vCPUs (AMD EPYC).", "Our DFT code, r²SCAN DFPT Γ-point phonons, permittivity and Born charges with their ground state (28 atoms, 24 k-points, further k-points of its own for the field's response): 5.5 min on 16 vCPUs (AMD EPYC).", "pydefect, finite-size charge corrections, 22 runs: 2 to 3 s each on 4 vCPUs (Intel Xeon), summing to 45 s.", "Its runs, timed or not, include those on the perfect crystal, and any on an element, but not those behind its hull of competing phases."]}}